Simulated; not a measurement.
{"formula": "ZrAu6Al2", "space_group": "P-3m1", "property": "electric field gradients and quadrupole couplings", "method": {"name": "r²SCAN", "program": "dft", "known_error": "These runs use's own PAW data, which differ from the ground state's."}, "notes": ["The gradients are for atoms at rest. Vzz is the tensor's principal value of largest size. A coupling is the size of eQVzz/h, for the isotope's tabulated quadrupole moment Q (Stone, IAEA, INDC(NDS)-0833, 2021). A site's number counts its element's sites in the structure's order.", "Spin–orbit coupling is left out, which can move the gradients at and beside Au. In our tests it moved some heavy elements' by next to nothing, and Bi's in Bi₂Se₃ by over half."], "caution": "Some of these results are doubtful; see the notes after them.", "values": {"sites": {"Zr": {"Vzz_1e21_V_per_m2": -6.09, "asymmetry": 0.0, "isotope": "91Zr", "quadrupole_coupling_size_MHz": 25.9, "highest_NQR_line_MHz": 7.77}, "Au1": {"Vzz_1e21_V_per_m2": -1.97, "asymmetry": 0.0, "Vzz_axis": "along c (towards a neighbouring Zr)", "isotope": "197Au", "quadrupole_coupling_size_MHz": 26.1, "highest_NQR_line_MHz": 13.1}, "Au2": {"Vzz_1e21_V_per_m2": 20.3, "asymmetry": 0.0, "Vzz_axis": "along c", "isotope": "197Au", "quadrupole_coupling_size_MHz": 268, "highest_NQR_line_MHz": 134}, "Au3": {"Vzz_1e21_V_per_m2": 23.9, "asymmetry": 0.0, "Vzz_axis": "along c (towards a neighbouring Al)", "isotope": "197Au", "quadrupole_coupling_size_MHz": 317, "highest_NQR_line_MHz": 158}, "Al": {"Vzz_1e21_V_per_m2": 1.65, "asymmetry": 0.0, "isotope": "27Al", "quadrupole_coupling_size_MHz": 5.86, "highest_NQR_line_MHz": 1.76}}}, "structure": {"cell": {"a": 4.524, "c": 9.051}, "sites": [["Zr", "1a", 0, 0, 0], ["Au", "2c", 0, 0, 0.3224], ["Au", "2d", "1/3", "2/3", 0.1479], ["Au", "2d", "1/3", "2/3", 0.5262], ["Al", "2d", "1/3", "2/3", 0.8073]], "relaxed_in": "r²SCAN", "starting_structure": "a calculated one from the Alexandria database"}, "ground_state": {"method": "r²SCAN", "program": "dft", "energy_above_hull_meV_per_atom": 97, "magnetic_order": "none"}, "notes_on_the_results": {"notes": ["By Löwdin's projections in the DFT code, Au1's d orbitals hold 9.69 electrons, and dxy + dx²−y² − (dxz + dyz)/2 − dz² is +0.03, with z along the axis of Vzz; Au2's d orbitals hold 9.59 electrons, and dxy + dx²−y² − (dxz + dyz)/2 − dz² is −0.08, with z along the axis of Vzz; Au3's d orbitals hold 9.72 electrons, and dxy + dx²−y² − (dxz + dyz)/2 − dz² is +0.03, with z along the axis of Vzz. These counts move charge from anions to cations, so they compare only between sites with like neighbours, and to about 0.03 electron. A positive imbalance makes Vzz more positive, but uneven p orbitals, which aren't counted, often outweigh it.", "The gradient at Au1, Au2 and Au3 is less sure than the known error says. Those of linear gold(I) were 11 to 38% too small, and those of square-planar gold(III) up to 1.9 mm/s off, most of all where the measured one is near zero.", "At Zr and Al, a coarser mesh of k-points may change the gradient by up to a quarter, or by 0.04 × 10²¹ V/m² where it is small."]}, "run_times": {"this_property": ["r²SCAN single point with electric field gradients (9 atoms, 2,916 k-points): 69 s on 4 vCPUs (Intel Xeon).", "r²SCAN single point with electric field gradients on a coarser k-mesh as a check (9 atoms, 1,344 k-points): 74 s on 4 vCPUs (Intel Xeon).", "r²SCAN single point (9 atoms, 726 k-points): 30 s on 4 vCPUs (Intel Xeon).", "Together these used 12 vCPU-minutes."]}}